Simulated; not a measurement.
{"formula": "Nb3AuN", "space_group": "Cmcm", "property": "plasma frequency and Fermi velocity", "method": {"name": "r²SCAN", "program": "The DFT code and BoltzTraP2 26.3.1", "known_error": "In our tests on 28 metals, its plasma frequencies missed the measured ones by 13% in the median and were mostly too high, most of all in the magnets Fe and FeSn, at 1.7 and 2.6 times the measured."}, "notes": ["BoltzTraP2 interpolated the bands from 648 irreducible k-points. The sums over the Fermi surface are at 300 K, without spin–orbit coupling. The plasma frequency is Drude's, unscreened. All electrons are taken to have one mean free path λ, which isn't calculated. Correlations that make electrons heavier are left out."], "values": {"plasma_frequency_eV": 2.99, "rms_fermi_velocity_1e5_m_per_s": 2.92, "resistivity_times_mean_free_path_1e-16_ohm_m2": 17.1, "lowest_plasma_frequency_eV": 2.49, "highest_plasma_frequency_eV": 3.43, "resistivity_times_mean_free_path_along_best_axis_1e-16_ohm_m2": 14.0, "resistivity_times_mean_free_path_along_worst_axis_1e-16_ohm_m2": 22.5}, "structure": {"cell": {"a": 3.192, "b": 10.945, "c": 8.769}, "sites": [["Nb", "4c", 0, 0.0305, 0.25], ["Nb", "8f", 0, 0.375, 0.033], ["Au", "4c", 0, 0.751, 0.25], ["N", "4a", 0, 0, 0]], "relaxed_in": "r²SCAN", "starting_structure": "a calculated one from the Alexandria database"}, "ground_state": {"method": "r²SCAN", "program": "dft", "energy_above_hull_meV_per_atom": 56, "magnetic_order": "none"}, "notes_on_the_results": {"notes": ["The plasma frequency is 3.43 eV along a, 2.98 along c and 2.49 along b, with a root mean square of 2.99. On their own k-mesh, these sums have 0.62 states per eV and atom at the Fermi level.", "The resistivity times λ is 14.0 × 10⁻¹⁶ Ω m² along a, 16.6 along c and 22.5 along b, with a harmonic mean of 17.1."]}, "run_times": {"this_property": ["r²SCAN single point with band energies, 5 runs (10 atoms, 288 k-points): from 5 s (bands at 114 k-points) to 37 s (bands at 648 k-points) on 16 vCPUs, summing to 71 s.", "BoltzTraP2, band interpolation and Boltzmann transport, 3 runs (10 atoms, 7 bands): from 3 s (114 irreducible k-points) to 4 s (648 irreducible k-points) on 4 vCPUs (Intel Xeon), summing to 11 s.", "Together these used 20 vCPU-minutes."]}}